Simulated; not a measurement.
{"formula": "Y2Br2F", "space_group": "C2/m", "property": "refractive index and optical absorption", "method": {"name": "r²SCAN+rVV10 by independent particles, moved to HSE06's gap, without excitons, local fields, phonons or spin–orbit coupling", "program": "dft", "known_error": "In our tests on 54 crystals with direct gaps over 1.2 eV, it missed the refractive index measured below the gap by 3% on average, while Abbe numbers were about a quarter too high, and absorption near the edge was often only half the measured."}, "notes": ["The onsets share the error of HSE06's gap. In our tests on 150 semiconductors to which it gave 1 to 4 eV, HSE06 missed the measured gap by 0.3 eV on average, and was up to about 1 eV too narrow in ionic ones.", "Coordinates of k are in the reciprocal axes of the conventional cell."], "caution": "The crystal's structure or ground state is in some doubt; see the notes after the results.", "values": {"refractive_index_at_long_wavelengths": 2.74, "electronic_permittivity": 7.53, "refractive_index_at_589_nm": 2.0, "refractive_index_at_589_nm_by_polarisation": {"along b": 1.62, "at 23° from a": 1.94, "at 60° from c": 2.59}, "birefringence_at_long_wavelengths": 0.287, "birefringence_at_589_nm": 0.973, "abbe_number": null, "onset_of_direct_absorption_at_1_per_μm_eV": 1.2, "onset_above_band_gap_eV": 0.15, "onset_of_direct_absorption_at_10_per_μm_eV": 1.36, "direct_absorption_at_589_nm_per_μm": 27, "efficiency_of_an_ideal_solar_cell_0.5_μm_thick_by_direct_absorption_percent": 27.7}, "structure": {"cell": {"a": 14.974, "b": 3.794, "c": 11.469, "beta": 127}, "sites": [["Y", "4i", 0.0916, 0, 0.4647], ["Y", "4i", 0.3553, 0, 0.2219], ["Br", "4i", 0.1241, 0, 0.9615], ["Br", "4i", 0.2277, 0, 0.3395], ["F", "4i", 0.4612, 0, 0.6765]], "relaxed_in": "r²SCAN+rVV10", "starting_structure": "a calculated one from the Open Quantum Materials Database"}, "ground_state": {"method": "r²SCAN+rVV10", "program": "dft", "energy_above_hull_meV_per_atom": 35, "magnetic_order": "none"}, "notes_on_the_results": {"notes": ["Every transition is moved up by 0.26 eV, which makes the least direct gap 1.20 eV, as in HSE06. The band gap in HSE06 is 1.05 eV, and without phonons nothing is absorbed between the two.", "The transition across r²SCAN+rVV10's least direct gap, at the zone-boundary point k = (1, 0, 0), is weak: its Kane energy 2|p|²/m is 0.31 eV, as a mean over polarisations. No transition at that point up to 3.0 eV higher has a mean Kane energy of 1 eV.", "The polarisations' onsets lie close together: their spread, from where one reaches 1 per μm to where all do, is 0.08 eV.", "Up to 8 eV, the mean ε₂, smoothed by 0.1 eV, has peaks of 8.5 at 1.6 eV, 4.0 at 3.1 eV and 3.8 at 6.7 eV.", "Light of 589 nm lies above the direct gap, so the index there is the real part of a complex one, which we haven't tested and which can change fast with the wavelength. The mean index doesn't rise from 656 nm to 486, where it is 2.51 and 2.04, so it has no Abbe number.", "Sunlight (AM1.5G) offers 45.6 mA/cm² above the band gap of 1.05 eV, of which a film 500 nm thick on a mirror, with no reflection at its front, absorbs 39.8 by direct transitions. With only the radiative loss of a perfect absorber with that gap, a film's efficiency would be 27.7%.", "The remaining notes are on the crystal's structure and ground state.", "At its size, the gap in r²SCAN+rVV10 is typically 20 to 40% too narrow, by our tests, and can be under half the real one."]}, "run_times": {"this_property": ["HSE06 single point with band energies (10 atoms, 81 k-points, bands at 8 k-points): 30 s on 16 vCPUs (Intel Xeon).", "r²SCAN+rVV10 single point with independent-particle optics (10 atoms, 120 k-points, 60-point k-mesh for the optics, 111 bands, k·p interpolation between the k-points): 49 s on 4 vCPUs (AMD EPYC).", "r²SCAN+rVV10 single point with independent-particle optics (10 atoms, 120 k-points, 1 k-point for the optics, 36 empty bands): 44 s on 4 vCPUs (Intel Xeon).", "Together these used 14 vCPU-minutes."]}}